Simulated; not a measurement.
{"formula": "MgNi2O3", "space_group": "Immm", "property": "lattice thermal conductivity", "of": {"temperature_K": 300}, "method": {"name": "the phonons' Boltzmann equation with three-phonon, four-phonon and isotope scattering but none by spins, and wave-like tunnelling between branches, on forces from r²SCAN+U", "program": "The DFT code, phono3py 4.13 and FourPhonon 1.3, with our own scripts for the force constants", "known_error": "In our test of r²SCAN near 300 K on 44 crystals that are bonded in three dimensions, it lay typically 13% above single crystals' measured values and 50% above polycrystals', and one in ten was off by a factor of 2. None of those was a metal or a magnet, or held hydrogen."}, "notes": ["The conductivity is a mean over directions, for the perfect lattice as it is at 0 K, whether or not that survives to this temperature.", "The force constants were fitted to the forces in 76 randomly displaced supercells, with Born charges found by perturbation theory with PBEsol+U, on the crystal as relaxed in that, with a U of 6.2 eV on Ni.", "The strongest bonds set the cubic forces' share, which says little of a loosely held atom.", "The carriers' medians are weighted by the heat that each mode carries, and that of the free path needn't be the product of the other two. These medians follow whichever modes still carry the heat, so more scattering can raise them.", "Branches are counted from the lowest at each wavevector.", "The phonons' mesh has 2,210 wavevectors, and a listed mode's share of the heat is that of all its equivalent wavevectors together. The modes nearest Γ also stand for the longer waves that the mesh misses, so their shares, and those of the lowest frequencies, depend on the mesh.", "Tunnelling between branches is in the conductivity, and is left out of the shares of the heat and of the medians.", "The grains' walls are taken to scatter every phonon. The values by axis within one grain include tunnelling.", "The crystal is taken as perfectly ordered, and any mixing of its elements on one kind of site, as in a solid solution, would usually lower the conductivity, and greatly if their masses differ widely.", "An element's sites are numbered in the order in which the structure lists them.", "The heat capacity and the diffusivity too are the vibrations' alone.", "Wavevectors q are in the reciprocal axes of the conventional cell.", "The remaining notes are on the crystal's structure and ground state.", "In our tests on oxides of divalent Mn or Ni, the gap in r²SCAN with a U was mostly too narrow, by up to 1.8 eV.", "r²SCAN+U can choose the wrong magnetic order, or give one to a crystal that really has none."], "structure": {"cell": {"a": 2.97, "b": 4.188, "c": 8.854}, "sites": [["Mg", "2a", 0, 0, 0], ["Ni", "4i", 0, 0, 0.3326], ["O", "2d", 0.5, 0, 0.5], ["O", "4j", 0.5, 0, 0.166]], "relaxed_in": "r²SCAN+U (U = 2.4 eV on Ni)", "starting_structure": "a calculated one from the Open Quantum Materials Database"}, "values": {"conductivity_W_per_m_K": 35, "conductivity_by_axis_W_per_m_K": {"a": 38, "b": 35, "c": 32}, "isotopically_pure_conductivity_W_per_m_K": 36, "conductivity_in_100_nm_grains_W_per_m_K": 14, "conductivity_by_axis_within_one_100_nm_grain_W_per_m_K": {"a": 16, "b": 14, "c": 11}, "frequency_below_which_heat_is_carried_in_100_nm_grains_cm-1": {"50%": 147, "90%": 345}, "percent_of_heat_by_the_lowest_three_branches_in_100_nm_grains": 69, "lattice_thermal_diffusivity_mm2_per_s": 9.9, "isochoric_heat_capacity_MJ_per_m3_K": 3.54, "heat_carriers": {"median_free_path_nm": 320, "median_speed_km_per_s": 4.3, "median_lifetime_ps": 68, "percent_of_heat_capacity_that_carries_half_the_heat": 0.27}, "frequency_below_which_heat_is_carried_cm-1": {"50%": 74, "90%": 242}, "percent_of_heat_by_frequency_cm-1": {"0 to 50": 29, "50 to 100": 32, "100 to 150": 19, "150 to 200": 8, "200 to 250": 3, "250 to 300": 3, "300 to 350": 3, "over 350": 4}, "percent_of_heat_by_branch": {"1": 52, "2": 19, "3": 16, "4": 1, "5": 1, "6": 1, "7 to 18": 9}, "modes_that_carry_the_most_heat": [{"branch": 1, "at": "q = (1/17, 0, 0)", "equivalent_wavevectors": 2, "frequency_cm-1": 30, "speed_km_per_s": 4.5, "lifetime_ps": 780, "percent_of_heat": 5.5}, {"branch": 2, "at": "q = (0, 1/13, 0)", "equivalent_wavevectors": 2, "frequency_cm-1": 27, "speed_km_per_s": 4.3, "lifetime_ps": 850, "percent_of_heat": 5.0}, {"branch": 1, "at": "q = (0, 0, 1/5)", "equivalent_wavevectors": 2, "frequency_cm-1": 33, "speed_km_per_s": 4.3, "lifetime_ps": 610, "percent_of_heat": 4.8}, {"branch": 1, "at": "q = (1/17, 0, 1/5)", "equivalent_wavevectors": 4, "frequency_cm-1": 44, "speed_km_per_s": 4.3, "lifetime_ps": 360, "percent_of_heat": 4.4}, {"branch": 1, "at": "q = (0, 1/13, 0)", "equivalent_wavevectors": 2, "frequency_cm-1": 26, "speed_km_per_s": 4.3, "lifetime_ps": 760, "percent_of_heat": 4.4}, {"branch": 1, "at": "q = (1/17, 1/13, 1/5)", "equivalent_wavevectors": 8, "frequency_cm-1": 52, "speed_km_per_s": 4.4, "lifetime_ps": 180, "percent_of_heat": 3.9}, {"branch": 2, "at": "q = (1/17, 0, 1/5)", "equivalent_wavevectors": 4, "frequency_cm-1": 45, "speed_km_per_s": 4.4, "lifetime_ps": 230, "percent_of_heat": 2.9}, {"branch": 3, "at": "q = (0, 1/13, 1/5)", "equivalent_wavevectors": 4, "frequency_cm-1": 74, "speed_km_per_s": 7.5, "lifetime_ps": 70, "percent_of_heat": 2.5}], "heat_capacity_weighted_anharmonic_linewidth_percent_of_frequency": 1.1, "cubic_forces_at_classical_thermal_displacements_percent_of_harmonic": 16, "four_phonon_percent_of_heat_carrying_phonons_scattering": 6, "tunnelling_percent_of_conductivity": 1}, "ground_state": {"method": "r²SCAN+U", "program": "dft", "energy_above_hull_meV_per_atom": 3, "magnetic_order": "antiferromagnetic"}, "notes_on_the_results": {"notes": ["The forces are those of the antiferromagnetic state that was calculated, at 0 K. Its spins then have less symmetry than the crystal, so the fit averages the force constants over their domains, and misses the harmonic forces by 1.0%. Heat that the spins carry is left out, and so is their scattering of phonons. That scattering would lower the lattice's part, above all where the spins are disordered. In our test at 300 K, MnF₂, MnO and MnTe, and NiO and Fe₂O₃ with a U, came out at 0.7 to 1.4 times their measured conductivities, but Cr₂O₃ at 3.4 times.", "The conductivity would be 7% higher without four-phonon scattering, and unchanged in the relaxation-time approximation.", "Our own correction for the longest sound waves, which phono3py's mesh samples poorly, gives 15% of the conductivity.", "By the fitted force constants, the lowest optical mode at Γ is 207 cm⁻¹, moving the atoms mostly along a, with 97% of its kinetic energy on Ni; and the lowest mode of the waves that double the cell, at the zone-boundary point q = (0, 0, 1), is 151 cm⁻¹, moving the atoms mostly along a, with 88% of its kinetic energy on Ni and 12% on O (12% on O2). A mode can be low because its atoms are heavy, so these shares needn't show which atom is held most loosely.", "A separate calculation of its harmonic spectrum, by frozen waves, found no imaginary mode at its own wavevectors."]}, "run_times": {"this_property": ["Drawing of randomly displaced supercells: 2 s on 4 vCPUs (AMD EPYC).", "r²SCAN+U single point, 78 runs (spin-polarised): from 9 s (36 atoms, 15 k-points) to 34 s (60 atoms, 12 k-points) on 16 vCPUs (AMD EPYC), summing to 24 min.", "r²SCAN+U single point, 2 runs (36 atoms, 2×2×2 k-mesh, spin-polarised): 23 s each on 4 vCPUs (AMD EPYC).", "PBEsol+U single point (12 atoms, 120 k-points, spin-polarised): 12 s on 4 vCPUs (AMD EPYC).", "PBEsol+U single point (12 atoms, 400 k-points, spin-polarised): 11 s on 16 vCPUs (AMD EPYC).", "PBEsol+U relaxation (12 atoms, 120 k-points, spin-polarised, 5 steps): 9 s on 16 vCPUs (AMD EPYC).", "PBEsol+U single point with band energies, 2 runs (12 atoms, 400 k-points, spin-polarised): 10 s (bands at 45 k-points) and 13 s (bands at 169 k-points) on 16 vCPUs (AMD EPYC).", "PBEsol+U DFPT permittivity and Born charges with their ground state (12 atoms, 120 k-points, 320-point k-mesh for the field's response in a reduced basis, spin-polarised): 4.2 min on 16 vCPUs (AMD EPYC).", "phono3py and FourPhonon, phonon Boltzmann transport with three-phonon scattering and randomly sampled four-phonon processes, after a fit of force constants to given forces (6 atoms, 2,210 three-phonon q-points): 6.5 min on 16 vCPUs (Intel Xeon).", "Together these used 9.5 vCPU-hours."]}}